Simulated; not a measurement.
{"formula": "LiSn2As2", "space_group": "R-3m", "property": "sound speeds, the Debye temperature, and rough estimates of the thermal conductivity", "method": {"name": "Christoffel's equation for sound, starting from the crystal as relaxed in r²SCAN", "program": "VASP 6.6.1", "run_in": "r²SCAN", "by_quantity": ["Debye temperature, longitudinal speed of sound, transverse speed of sound: r²SCAN, from the elastic constants"], "in_general": "The elastic constants, from strained cells in the ground state's own method, give the speeds and the Debye temperature. Cahill's model gives the conductivity of a glass, and Slack's formula a rough one for the crystal, with no scattering calculated and the anharmonicity guessed from Poisson's ratio. In our test on 51 measured crystals, with r²SCAN's elastic constants, Slack's was typically off by a factor of 2.6, either way. The ground state's own program gives the stresses. Our own scripts fit the elastic constants to them, and apply the published formulas.", "caveats": ["r²SCAN has no long-range dispersion forces, so any speed that rests on contacts between neutral layers, chains or molecules is unsure.", "The real crystal has Sn in place of some of this Li. This is the ideal LiSn₂As₂."]}, "notes": ["r²SCAN has no long-range dispersion forces, so any speed that rests on contacts between neutral layers, chains or molecules is unsure."], "caution": "Some of these results are doubtful; see the notes after them.", "structure": {"cell": {"a": 4.003, "c": 25.766}, "sites": [["Li", "3a", 0, 0, 0], ["Sn", "6c", 0, 0, 0.2145], ["As", "6c", 0, 0, 0.3985]], "relaxed_in": "r²SCAN", "starting_structure": "a calculated one, made by putting other elements into a structure from the Materials Project or the Crystallography Open Database and relaxing it with the learned potential PET-OMat"}, "values": {"longitudinal_sound_speed_of_a_polycrystal_in_km/s": 3.19, "shear_sound_speed_of_a_polycrystal_in_km/s": 1.55, "Debye_mean_of_the_sound_speeds_in_km/s": 1.56, "highest_sound_speed_in_any_direction_in_km/s": 4.15, "lowest_sound_speed_in_any_direction_in_km/s": 0.81, "acoustic_impedance_of_a_polycrystal_in_MRayl": 17.5, "Debye_temperature_from_the_elastic_constants_in_K": 161, "least_lattice_thermal_conductivity_at_300_K_by_Cahill's_model_in_W/(m_K)": 0.41, "lattice_thermal_conductivity_at_300_K_by_Slack's_formula_in_W/(m_K)": null}, "notes_on_the_results": {"notes": ["Sound, from the elastic constants by VASP's r²SCAN: in a polycrystal 3.19 km/s lengthwise and 1.55 in shear, from a bulk modulus of 38.3 GPa, a shear modulus of 13.1 GPa and a density of 5.49 g/cm³. Its acoustic impedance is 17.5 MRayl.", "The three waves' speeds in km/s are 4.08, 2.42 and 0.81 along a; 2.83, 1.16 and 1.16 along c. Over all directions they range from 0.81 to 4.15.", "Debye temperature: 161 K, from a mean speed of 1.56 km/s, which is over the single crystal's directions and weights the slowest waves most.", "Cahill's model gives 0.41 W/(m K) at 300 K for the conductivity that its lattice would have as a glass, which is roughly the least that it could have.", "In r²SCAN it is a metal, whose electrons carry and scatter heat, so Slack's estimate is left out.", "A strain moves atoms by up to 0.06 Å, so a constant may depend on the strain's size."]}, "run_times": {"this_calculation": ["The learned potential PET-OMat, finite-difference Hessian to precondition DFT's relaxation, 5 runs (5 atoms): 8 to 12 s each on 4 vCPUs (AMD EPYC), summing to 46 s.", "VASP, r²SCAN relaxation in a fixed cell for the elastic constants, 5 runs (5 atoms, 17×17×17 k-mesh): from 8.7 min (2 steps) to 57 min (3 steps) on 32 vCPUs (AMD EPYC), summing to 2.8 h.", "VASP, r²SCAN single point for the elastic constants (5 atoms, 17×17×17 k-mesh): 8.7 min on 16 vCPUs (AMD EPYC).", "Together these used 92 vCPU-hours."]}}